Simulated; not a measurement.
{"formula": "LiPb2RhO6", "space_group": "P2_1/c", "property": "Bader charges", "method": {"name": "r²SCAN, with Bader's analysis of the density", "program": "our DFT code", "known_error": "In our tests on over 100 crystals, our DFT code's and VASP's mean charges of an element differed by 0.01 e in the median, and by about 0.3 e at most, in perchlorates, where our DFT code's match a calculation with all the electrons."}, "notes": ["A Bader charge is not an oxidation state: in a salt it's usually smaller, and in an alloy it also counts how the atoms share the space.", "Our own script averages the atoms' charges, and gives any maximum of the density on a bond between two like atoms of a non-metal or metalloid to those atoms.", "The values leave out spin–orbit coupling."], "caution": "The crystal's structure or ground state is in some doubt; see the notes after the results.", "values": {"mean_charges_e": {"Li": 0.91, "Pb": 1.94, "Rh": 1.54, "O": -1.05}, "mean_basin_volumes_Å3": {"Li": 3.1, "Pb": 15.1, "Rh": 10.7, "O": 12.2}}, "structure": {"cell": {"a": 5.302, "b": 5.431, "c": 9.526, "beta": 121.42}, "sites": [["Li", "2a", 0, 0, 0], ["Pb", "4e", 0.2071, 0.0547, 0.7404], ["Rh", "2d", 0.5, 0, 0.5], ["O", "4e", 0.1457, 0.2028, 0.4348], ["O", "4e", 0.225, 0.7151, 0.42], ["O", "4e", 0.4076, 0.0695, 0.272]], "relaxed_in": "r²SCAN", "starting_structure": "a calculated one from the Alexandria database"}, "ground_state": {"method": "r²SCAN", "program": "our DFT code", "energy_above_hull_meV_per_atom": 28, "magnetic_order": "none"}, "notes_on_the_results": {"notes": ["The remaining notes are on the crystal's structure and ground state.", "In r²SCAN, a gap as narrow as this crystal's is often half the real one, or less."]}, "run_times": {"this_property": ["Our DFT code, r²SCAN single point with Bader charges (20 atoms, 360 k-points): 16 s on 16 vCPUs (Intel Xeon)."]}}